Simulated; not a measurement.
{"formula": "Cs4As2O5", "space_group": "Cm", "property": "electric field gradients and quadrupole couplings", "method": {"name": "r²SCAN+rVV10", "program": "dft", "known_error": "In our tests on 74 crystals, 83 quadrupole couplings of various elements lay typically 10% from the measured ones, and within 25% four times in five, though small ones can be far off."}, "notes": ["The gradients are for atoms at rest. Vzz is the tensor's principal value of largest size. A coupling is the size of eQVzz/h, for the isotope's tabulated quadrupole moment Q (Stone, IAEA, INDC(NDS)-0833, 2021). A site's number counts its element's sites in the structure's order.", "The remaining notes are on the crystal's structure and ground state.", "The gap in r²SCAN+rVV10 is typically 20 to 30% too narrow, by our tests."], "values": {"sites": {"Cs1": {"Vzz_1e21_V_per_m2": 16.5, "asymmetry": 0.36, "isotope": "133Cs", "quadrupole_coupling_size_MHz": 1.37, "highest_NQR_line_MHz": 0.289}, "Cs2": {"Vzz_1e21_V_per_m2": 19.3, "asymmetry": 0.08, "isotope": "133Cs", "quadrupole_coupling_size_MHz": 1.6, "highest_NQR_line_MHz": 0.344}, "Cs3": {"Vzz_1e21_V_per_m2": -7.91, "asymmetry": 0.16, "isotope": "133Cs", "quadrupole_coupling_size_MHz": 0.656, "highest_NQR_line_MHz": 0.14}, "Cs4": {"Vzz_1e21_V_per_m2": -7.24, "asymmetry": 0.49, "isotope": "133Cs", "quadrupole_coupling_size_MHz": 0.601, "highest_NQR_line_MHz": 0.126}, "As1": {"Vzz_1e21_V_per_m2": -25.6, "asymmetry": 0.79, "Vzz_axis": "at 56° to its shortest bond (to O)", "isotope": "75As", "quadrupole_coupling_size_MHz": 192, "highest_NQR_line_MHz": 106}, "As2": {"Vzz_1e21_V_per_m2": -24.9, "asymmetry": 0.76, "Vzz_axis": "at 57° to its shortest bond (to O)", "isotope": "75As", "quadrupole_coupling_size_MHz": 187, "highest_NQR_line_MHz": 102}, "O1": {"Vzz_1e21_V_per_m2": 13.4, "asymmetry": 0.14, "isotope": "17O", "quadrupole_coupling_size_MHz": 8.3, "highest_NQR_line_MHz": 2.48}, "O2": {"Vzz_1e21_V_per_m2": 9.28, "asymmetry": 0.23, "isotope": "17O", "quadrupole_coupling_size_MHz": 5.75, "highest_NQR_line_MHz": 1.71}, "O3": {"Vzz_1e21_V_per_m2": 9.33, "asymmetry": 0.28, "isotope": "17O", "quadrupole_coupling_size_MHz": 5.77, "highest_NQR_line_MHz": 1.71}}}, "structure": {"cell": {"a": 10.328, "b": 6.735, "c": 7.855, "beta": 100.49}, "sites": [["Cs", "2a", 0, 0, 0], ["Cs", "2a", 0.0038, 0, 0.5076], ["Cs", "2a", 0.33, 0, 0.3359], ["Cs", "2a", 0.6654, 0, 0.6632], ["As", "2a", 0.3665, 0, 0.8376], ["As", "2a", 0.6473, 0, 0.1855], ["O", "2a", 0.5376, 0, 0.9723], ["O", "4b", 0.092, 0.2979, 0.2885], ["O", "4b", 0.3847, 0.2008, 0.707]], "relaxed_in": "r²SCAN+rVV10", "starting_structure": "a calculated one from the Alexandria database"}, "ground_state": {"method": "r²SCAN+rVV10", "program": "dft", "energy_above_hull_meV_per_atom": 46, "magnetic_order": "none"}, "notes_on_the_results": {"notes": ["By Löwdin's projections, As1's p orbital along the axis of Vzz holds 1.04 electrons, and the two across it 0.64 each on average; As2's p orbital along the axis of Vzz holds 1.05 electrons, and the two across it 0.64 each on average. These counts move charge from anions to cations, so they compare only between sites with like neighbours, and to about 0.03 electron. In our tests such counts followed large changes of a gradient, but not always those of about 10%."]}, "run_times": {"this_property": ["r²SCAN+rVV10 single point with electric field gradients (11 atoms, 144 k-points): 11 s on 16 vCPUs (Intel Xeon).", "r²SCAN+rVV10 single point (11 atoms, 144 k-points): 13 s on 16 vCPUs (Intel Xeon).", "Together these used 6.4 vCPU-minutes."]}}